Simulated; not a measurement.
{"formula": "Ge3N4", "space_group": "Fd-3m", "property": "the gap and the moments in HISS, a hybrid with two range separations", "method": {"name": "a middle-range hybrid, starting from the crystal as relaxed in r²SCAN", "program": "dft", "run_in": "HISS", "in_general": "HISS has exact exchange only at middle range (Lucero et al., 2012). Spin–orbit coupling and zero-point motion are left out. Allowing for those, in our tests it usually beat HSE06 in main-group semiconductors above 1.5 eV (tetrahedral ones mostly within 0.3), copper and silver halides, and wide-gap ionic crystals, though there it stays too narrow. Narrower gaps were too wide, and transition-metal oxides' by up to 3 eV. The DFT code gives the levels and the moments, and our own scripts find the band edges among them.", "caveats": ["The authors of HISS fitted its three parameters partly to the band gaps of a small set of solids, and this crystal may have been among them."]}, "notes": ["The DFT code calculated the crystal as relaxed in r²SCAN, with no atom moved, in HISS, which has exact exchange only at middle range, on PBE: at most 36%, where two electrons are 0.8 Å apart, and none where they meet or are far apart."], "structure": {"origin_choice": 2, "cell": {"a": 8.215}, "sites": [["Ge", "8a", 0.125, 0.125, 0.125], ["Ge", "16d", 0.5, 0.5, 0.5], ["N", "32e", 0.2581, 0.2581, 0.2581]], "relaxed_in": "r²SCAN", "starting_structure": "a calculated one from the Materials Project"}, "values": {"band_gap_by_HISS_in_eV": 4.04, "excess_of_the_least_direct_gap_over_the_band_gap_by_HISS_in_eV": 0.07}, "notes_on_the_results": {"notes": ["Band gap (HISS): 4.04 eV, indirect, from a point near k = (0.56, 0.56, 0) to Γ. The least direct gap is 4.11 eV, at Γ. r²SCAN's own gap is 2.68 eV, and its least direct gap is 2.71 eV. Here k is in the reciprocal axes of the conventional cell."]}, "run_times": {"this_calculation": ["HISS single point with band energies (14 atoms, 4×4×4 k-mesh, bands at 1 k-point): 16 s on 16 vCPUs (AMD EPYC)."]}}